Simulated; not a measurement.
{"formula": "H3PO3", "space_group": "Pna2_1", "property": "effective masses", "method": {"name": "r²SCAN+rVV10 without spin–orbit coupling or phonons, as the bare bands' conductivity masses, averaged over each edge's carriers at 300 K", "program": "The DFT code and BoltzTraP2 26.3.1"}, "notes": ["A carrier's mass is the harmonic mean over directions.", "The distance to the next band is the least at one k-point, among the states within 0.1 eV of the edge.", "Coordinates of k are in the reciprocal axes of the conventional cell.", "The remaining notes are on the crystal's structure and ground state.", "In a crystal of molecules, the gap in r²SCAN+rVV10 was typically 35 to 45% narrower than by G₀W₀ in our tests."], "caution": "Some of these results are doubtful; see the notes after them.", "values": {"electron_mass_mₑ": 2.8, "electron_masses_by_direction_mₑ": {"along c": 1.4, "along b": 3.3, "along a": 11}, "electron_density_of_states_mass_mₑ": 5.0, "effective_density_of_conduction_states_at_300_K_per_cm3": 2.8e+20, "conduction_bottom_at": "near k = (0.48, 0.5, 0.35)", "distance_to_the_next_conduction_band_eV": 0.0, "hole_mass_mₑ": 8.6, "hole_masses_by_direction_mₑ": {"along c": 7.0, "along a": 8.3, "along b": 12}, "hole_density_of_states_mass_mₑ": 8.4, "effective_density_of_valence_states_at_300_K_per_cm3": 6.1e+20, "valence_top_at": "near k = (0.43, 0, 0)", "distance_to_the_next_valence_band_eV": 0.0}, "structure": {"cell": {"a": 7.05, "b": 11.937, "c": 6.6}, "sites": [["H", "4a", 0.0109, 0.1513, 0], ["H", "4a", 0.0361, 0.2339, 0.4462], ["H", "4a", 0.0896, 0.5623, 0.4394], ["H", "4a", 0.1768, 0.9791, 0.7749], ["H", "4a", 0.2077, 0.5977, 0.866], ["H", "4a", 0.1973, 0.3093, 0.734], ["P", "4a", 0.0185, 0.8774, 0.2986], ["P", "4a", 0.0474, 0.623, 0.7513], ["O", "4a", 0.0098, 0.2545, 0.2998], ["O", "4a", 0.0377, -0.0024, 0.77], ["O", "4a", 0.1059, 0.6321, 0.5249], ["O", "4a", 0.0872, 0.2035, 0.6643], ["O", "4a", 0.1031, 0.4635, 0.291], ["O", "4a", 0.2356, 0.8829, 0.2581]], "relaxed_in": "r²SCAN+rVV10", "starting_structure": "a calculated one from the Materials Project"}, "ground_state": {"method": "r²SCAN+rVV10", "program": "dft", "energy_above_hull_meV_per_atom": 6, "magnetic_order": "none"}, "notes_on_the_results": {"notes": ["The remaining notes are on the crystal's structure and ground state.", "Learned potentials relaxed some other structures of this formula and put them higher, and DFT didn't calculate them, so one may still be lower."], "on_the_method": {"known_error": "We have no test on crystals of molecules or on bands as narrow as its holes', whose masses depend strongly on the functional, and whose real carriers often hop as small polarons."}}, "run_times": {"this_property": ["r²SCAN+rVV10 single point with band energies, 7 runs (56 atoms, 18 k-points): from 10 s (bands at 2 k-points) to 1.9 min (bands at 320 k-points) on 16 vCPUs (AMD EPYC), summing to 6.8 min.", "BoltzTraP2, band interpolation and Boltzmann transport (56 atoms, 16 bands, 644 irreducible k-points): 11 s on 4 vCPUs (AMD EPYC).", "Together these used 1.8 vCPU-hours."]}}